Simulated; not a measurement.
{"formula": "La4CoRh", "space_group": "C2/m", "property": "relaxed structure and formation energy", "method": {"name": "r²SCAN", "program": "dft", "known_error": "On alloys and other crystals with few anions or none in our tests, it missed measured formation enthalpies by 0.05 eV per atom and volumes by 1.5% on average. Its competing phases and elements may have used any of our builds. Put on one zero, their energies agreed within 0.13 meV per atom in nine of ten, but about one magnetic run in fifty ended in another state."}, "notes": ["A learned potential took the relaxation's first steps, and DFT finished it. No distortion of lower symmetry was looked for, except any that an order of spins or orbitals brings, so the crystal may be unstable against one.", "The hull is built from a list of measured and predicted phases of these elements, in the same method. Most of those were relaxed by a learned potential and then loosely by DFT, which in a few left the potential's cell as it was.", "In our tests the cohesive energies of 22 transition metals missed by 0.4 eV per atom on average, and a compound carries its elements' errors in proportion.", "The states at the Fermi level are averaged over about 0.1 eV.", "A label such as La1 counts that element's sites, in the structure's order.", "The formation energy is relative to double hcp La, ferromagnetic fcc Co (lower in r²SCAN than its usual form) and fcc Rh.", "Our list of phases has no other structure of this formula, so none was compared.", "r²SCAN puts the magnetic metals Cr, Fe and Co too low in energy beside many of their compounds, so one that has been made can seem unstable, most of all where that element is among its competing phases. In our tests, the formation energies of CoSb, Co₂P, Zr₂Co, HfCo₂, FeGe, FeSi and Cr₃Si lay about 0.1 to 0.2 eV per atom above measured ones, but those of Pt's alloys with Cr or Fe (CrPt₃, FePt, FePt₃ and Fe₃Pt) lay about as far below."], "caution": "Some of these results are doubtful; see the notes after them.", "values": {"formation_energy_eV_per_atom": -0.283, "energy_above_hull_meV_per_atom": 62, "cohesive_energy_eV_per_atom": 4.6, "band_gap_eV": 0.0, "states_at_fermi_level_per_eV_per_atom": 0.92, "unenhanced_sommerfeld_coefficient_mJ_per_K2_per_mol_of_atoms": 2.17, "density_g_per_cm3": 6.41, "volume_Å3_per_atom": 30.97, "magnetic_order": "ferromagnetic", "kind_of_order_is_decided_in_this_method": true, "net_moment_μB_per_formula_unit": 0.59, "dimensions_of_bonding": 3, "is_polar": false, "nearest_neighbours_Å": {"La–Co": 2.77, "La–Rh": 2.86}, "neighbours": {"La1": "1 Co at 2.77 Å, 2 Rh at 2.86 Å and 8 La at 3.79 to 4.07 Å", "La2": "2 Co at 2.79 Å, 1 Rh at 2.87 Å and 8 La at 3.68 to 4.07 Å", "Co": "6 La (2 at 2.77 and 4 at 2.79 Å) [octahedron, angles 82 to 98°]", "Rh": "6 La (4 at 2.86 and 2 at 2.87 Å) [octahedron, angles 83 to 97°]"}, "lowest_mixture_of_other_formulas": [{"formula": "La7Rh3", "space_group": "P6_3mc", "share_of_atoms": 0.556, "formation_energy_eV_per_atom": -0.572, "structure_is_from": "the Materials Project"}, {"formula": "LaCo", "space_group": "P6_3/mmc", "share_of_atoms": 0.259, "formation_energy_eV_per_atom": -0.07, "structure_is_from": "our own calculations"}, {"formula": "La4Co", "space_group": "I4_1/amd", "share_of_atoms": 0.185, "formation_energy_eV_per_atom": -0.05, "structure_is_from": "Alexandria"}], "energy_above_that_mixture_meV_per_atom": 62}, "structure": {"cell": {"a": 12.442, "b": 4.2, "c": 7.253, "beta": 101.31}, "sites": [["La", "4i", 0.1203, 0, 0.3639], ["La", "4i", 0.3816, 0, 0.1177], ["Co", "2a", 0, 0, 0], ["Rh", "2d", 0, 0.5, 0.5]], "relaxed_in": "r²SCAN", "before_relaxation": {"source": "a calculated one from the Alexandria database", "space_group": "C2/m", "cell": {"a": 12.447, "b": 4.196, "c": 7.262, "beta": 101.41}, "sites": [["La", "4i", 0.1217, 0, 0.3651], ["La", "4i", 0.3808, 0, 0.117], ["Co", "2a", 0, 0, 0], ["Rh", "2d", 0, 0.5, 0.5]]}}, "notes_on_the_results": {"notes": ["The relaxed crystal is itself among the listed phases, one from Alexandria.", "DFT often gives a metal weak moments that the real one lacks, so this one's may not be real."]}, "run_times": {"relaxation_and_ground_state": ["The learned potential PET-OMat, first guess at the structure, which DFT may not use (6 atoms): 8 s on 4 vCPUs (AMD EPYC).", "r²SCAN single point, 2 runs (6 atoms): 20 s (288 k-points, light settings) and 29 s (60 k-points, spin-polarised) on 4 vCPUs (AMD EPYC).", "r²SCAN single point, 12 runs (6 atoms): from 12 s (288 k-points, spin-polarised, light settings) to 63 s (560 k-points, spin-polarised) on 16 vCPUs, summing to 4.3 min.", "r²SCAN relaxation (6 atoms, 200 k-points, spin-polarised, 5 steps): 29 s on 16 vCPUs (AMD EPYC).", "r²SCAN single point with band energies (6 atoms, 560 k-points, bands at 348 k-points, spin-polarised): 52 s on 16 vCPUs (AMD EPYC).", "Together these used 94 vCPU-minutes."]}}